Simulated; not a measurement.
{"formula": "Sc5MnIr6", "space_group": "Immm", "property": "magnetic ground state among collinear orders", "method": {"name": "r²SCAN", "program": "dft", "known_error": "On metals of V to Ni other than oxides and halides in our tests, it told rightly whether a magnet has a net moment or is an antiferromagnet in 82 of 96, made strong magnets' net moments 14% too large on average, and gave moments to 13 of 22 that have no magnetic order. Its competing phases and elements may have used any of our builds. Put on one zero, their energies agreed within 0.13 meV per atom in nine of ten, but about one magnetic run in fifty ended in another state."}, "notes": ["The moments are spins alone, and a site's is that within a sphere whose radius is about 0.4 of its atom's shortest bond.", "A label such as Sc2 counts that element's sites, in the structure's order.", "The values with spin–orbit coupling rest on a further run, with no atom moved and the spins started along c. All the others leave it out.", "The polarisation is averaged over about 0.1 eV.", "Moments that are too large can reverse the polarisation's sign, as they do in iron.", "In our tests r²SCAN made most magnetic metals' net moments too large, a few by over half. A weak moment can be several times too large, and even a large one may not be real."], "caution": "Some of these results are doubtful; see the notes after them.", "values": {"magnetic_order": "ferromagnetic", "kind_of_order_is_decided_in_this_method": true, "net_moment_μB_per_formula_unit": 4.55, "magnetisation_T": 0.27, "site_moments_μB": {"Sc2": -0.03, "Sc3": -0.05, "Mn": 4.06, "Ir1": 0.2, "Ir2": 0.12}, "spin_polarisation_at_fermi_level_percent": 41, "with_spin_orbit": {"sizes_of_spin_moments_μB": {"Mn": 4.06, "Ir": 0.14}, "net_spin_moment_μB_per_formula_unit": 4.61}, "without_it_on_the_same_k_points": {"sizes_of_spin_moments_μB": {"Mn": 4.06, "Ir": 0.15}, "net_spin_moment_μB_per_formula_unit": 4.65}, "list_of_orders": [{"order": "parallel spins", "energy_meV_per_magnetic_atom": 0}, {"order": "spins opposed in none of the Mn–Mn pairs at 4.49 Å, none at 6.40 Å and all at 7.79 Å", "energy_meV_per_magnetic_atom": 38}, {"order": "spins opposed in none of the Mn–Mn pairs at 4.49 Å, none at 6.40 Å and half at 7.79 Å", "energy_meV_per_magnetic_atom": 47}, {"order": "spins opposed in none of the Mn–Mn pairs at 4.49 Å, all at 6.40 Å and half at 7.79 Å", "energy_meV_per_magnetic_atom": 61}, {"order": "spins opposed in all of the Mn–Mn pairs at 4.49 Å, none at 6.40 Å and half at 7.79 Å", "energy_meV_per_magnetic_atom": 69}]}, "structure": {"cell": {"a": 4.5, "b": 6.387, "c": 13.487}, "sites": [["Sc", "2a", 0, 0, 0], ["Sc", "4i", 0, 0, 0.3376], ["Sc", "4j", 0.5, 0, 0.1674], ["Mn", "2d", 0.5, 0, 0.5], ["Ir", "4h", 0, 0.2496, 0.5], ["Ir", "8l", 0, 0.251, 0.1661]], "relaxed_in": "r²SCAN", "starting_structure": "a calculated one from the Alexandria database"}, "ground_state": {"method": "r²SCAN", "program": "dft", "energy_above_hull_meV_per_atom": 20}, "notes_on_the_results": {"notes": ["By their coarse meshes of k-points, the list's energies can be several meV off.", "This is the lowest state found from six collinear starts. The list's distances and energies, per Mn, are from rougher runs with fewer k-points, on the structure relaxed from parallel spins. With the two compared states relaxed and with the full k-points, the best other state lies 39 meV per Mn higher. The list leaves out further states, from +83 up."]}}